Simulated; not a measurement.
{"formula": "Ba2CeF8", "space_group": "C2/m", "property": "spin–orbit splittings at the band edges", "method": {"name": "r²SCAN with spin–orbit coupling", "program": "dft", "known_error": "In our tests on 11 semiconductors with no atom heavier than tellurium, r²SCAN's split-off energies were typically 5% under the measured ones (in Carrier and Wei, arXiv:cond-mat/0403409), while its gaps are usually too narrow, and its spin splittings have had only one test against measurement (Sakano et al., arXiv:1205.3005)."}, "notes": ["The bands, and so the gap, were made self-consistent with spin–orbit coupling, with no atom moved.", "The crystal has an inversion, which with time reversal keeps every level twofold, so no band's spins are split.", "Coordinates of k are in the reciprocal axes of the conventional cell.", "The remaining notes are on the crystal's structure and ground state.", "The gap of a halide in r²SCAN is typically 25 to 35% too narrow, by our tests."], "values": {"r²SCAN_gap_without_the_coupling_eV": 2.27, "r²SCAN_gap_with_the_coupling_eV": 2.17, "valence_top_at": "Γ", "conduction_bottom_at": "zone-boundary point k = (0.5, 0.5, 0)", "valence_spin_splitting_meV": 0, "valence_spin_splitting_coefficient_α_eV_Å": 0, "conduction_spin_splitting_meV": 0, "conduction_spin_splitting_coefficient_α_eV_Å": 0}, "structure": {"cell": {"a": 15.439, "b": 4.235, "c": 5.575, "beta": 109.59}, "sites": [["Ba", "4i", 0.3249, 0, 0.3175], ["Ce", "2a", 0, 0, 0], ["F", "4i", 0.0949, 0, 0.3864], ["F", "4i", 0.1304, 0, 0.928], ["F", "4i", 0.2809, 0, 0.7425], ["F", "4i", 0.4876, 0, 0.2059]], "relaxed_in": "r²SCAN", "starting_structure": "a calculated one from the Alexandria database"}, "ground_state": {"method": "r²SCAN", "program": "dft", "energy_above_hull_meV_per_atom": 22, "magnetic_order": "none"}, "notes_on_the_results": {"notes": ["Without the coupling, neither edge is a threefold level that lies clear of the other bands, so no split-off energy is given."]}, "run_times": {"this_property": ["r²SCAN+SOC single point with band energies (11 atoms, 48 k-points, with a search for the band edges over many further k-points): 7 s on 16 vCPUs (AMD EPYC)."]}}